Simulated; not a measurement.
{"step": "CHCHCHCHCHO* + O* → CHCHCCHCHO* + OH*", "face": "Ru(0001)", "about": "Part of a network of reactions for the thermal atomic layer deposition of Ru on itself. The slab was cut from the crystal at rev-vdW-DF2's lattice (a = 2.711, c = 4.276 Å), and is 6.4 Å thick, with its lowest 50% of atoms held. In rev-vdW-DF2's tests of this slab with Cl, CO and an adatom, a finer k-mesh than the energies' moved an energy of adsorption by up to 0.01 eV (0.5%), a wider cell (where the site was the same) by 0.01 eV (0.6%), and more held layers by 0.07 eV (3.3%), where the percentages are of those energies' mean size.", "method": "Plane-wave PAW DFT in our DFT code. rev-vdW-DF2 made the structures and vibrations, from starts that learned potentials proposed, and r²SCAN+rVV10, optB88-vdW and RPBE are single points on those structures. optB88-vdW is close kin to rev-vdW-DF2, so their agreement shows little, and RPBE has no dispersion, so it binds large fragments too weakly. A star marks what is adsorbed. Each fragment is alone in its cell on a clean face, where a film that grows is crowded and rough. Energies are electronic, with no zero-point energy unless they say so. The slab is Ru64, with its lowest 32 atoms held, in a cell of 1.02 nm² by 22.5 Å, with a dipole correction. Its k-mesh is 2×2 shifted for structures and 3×3 shifted for energies, which are extrapolated from a Gaussian smearing of 0.2 eV. Each energy had a search for lower electronic states. rev-vdW-DF2's also tested for a magnet, and the other methods have spin only where it found one. Wavenumbers are with the slab held still, so by the reduced mass the stretch of a bond to one of its atoms is too low, by up to about half where that atom is much the lighter. Reactants and products are each at their lowest found, and apart, from runs that aren't among those timed here. Atoms count as bonded within 1.22 times the sum of their covalent radii plus 0.1 Å, and hollows of different stacking aren't told apart.", "search": "The learned potential PET-MAD began 18 scans and 40 guesses with the bonds half made, and refined the lowest, which it also tried at 24 other places. Another learned potential climbed from 32 copies of the lowest tops. DFT tried 3 of the lowest paths, and a lower one may exist. Moves between sites and conformers are taken to be faster than the step. One calculator jumped between all these structures, which is the likely cause of any warning on its trajectory's energy.", "known_errors": ["Against 15 barriers of small molecules on Ru, Rh, Ir and NiAl, derived from measurements (three are those of functionals that match molecular beams, one of them RPBE), the mean absolute error was 0.41 eV (46% of the mean size) in rev-vdW-DF2, 0.50 (55%) in r²SCAN+rVV10, 0.35 (39%) in optB88-vdW and 0.16 (18%) in RPBE. On average rev-vdW-DF2 put the 7 from the gas 0.56 eV (77%) too low, the 5 splittings on the surface 0.29 eV (31%) too low and the 3 recombinations 0.28 eV (22%) too high. In rev-vdW-DF2, 29 differences between them of over 0.2 eV (0.87 on average) were 58% off, and 86% had the right sign. So rev-vdW-DF2 missed our pass mark (0.2 eV and 25%, with differences under 50% off and 85% right in sign). RPBE met it. Trends between faces are barely tested. No measured case had a halogen, a precursor or a large ligand, or was on Mo or a silicide.", "A random 162 steps were searched again on PET-MAD alone, about three times as hard and from another seed. In rev-vdW-DF2 its top was over 0.1 eV lower (about 14% of a typical barrier) in 24, and that much higher in 11. Only 10 of the lower ones were converged saddles that lead to the products, and those were at most 0.5 eV lower.", "As a test of the program alone, VASP made r²SCAN+rVV10 single points on the same structures for 1099 steps of smaller fragments without spin. Its barriers differed from our DFT code's by a mean 0.004 eV (0.6% of their mean size), and by at most 0.03."], "outcome": "The top is a saddle that was converged on DFT's forces, with a negative curvature along its mode. DFT relaxations from its two sides gave the structures before and after it. Those could stop at 0.05 eV/Å, so either may be a shelf and no true minimum.", "top_above_the_reactants_eV": {"rev-vdW-DF2": 1.46, "r²SCAN+rVV10": 1.58, "optB88-vdW": 1.51, "RPBE": 1.49, "range": "0.12 eV, 8% of their mean size (0.12 eV without RPBE)"}, "reaction_energy_eV": {"rev-vdW-DF2": 0.41, "r²SCAN+rVV10": 0.43, "optB88-vdW": 0.47, "RPBE": 0.39, "range": "0.08 eV, 19% of their mean size (0.06 eV without RPBE)", "signs": "agree"}, "rates": {"about": "By transition-state theory, at kT/h over the highest in free energy of the top and the two sides, with no tunnelling, diffusion or count of equivalent paths. Where two fragments meet, a constant is per site, and is to be multiplied by both coverages. The adsorbate's atoms vibrate harmonically on a rigid slab, with imaginary modes and those under 50 cm⁻¹ raised to that, which understates the entropy of what is loosely bound.", "°C": [200, 300, 400], "forward": {"rev-vdW-DF2_zero_point_change_to_the_top_eV": -0.14, "rev-vdW-DF2_prefactor_over_the_top_at_300_°C_per_s": "1.2e+13", "log10_rate_constant_per_s": {"rev-vdW-DF2": [-1.1, 1.4, 3.2], "r²SCAN+rVV10": [-2.4, 0.3, 2.3], "optB88-vdW": [-1.6, 1.0, 2.9], "RPBE": [-1.4, 1.2, 3.0], "range": [1.3, 1.1, 0.9], "range_without_RPBE": [1.3, 1.1, 0.9]}}, "backward": {"rev-vdW-DF2_zero_point_change_to_the_top_eV": -0.08, "rev-vdW-DF2_prefactor_over_the_top_at_300_°C_per_s": "7.0e+12", "log10_rate_constant_per_s": {"rev-vdW-DF2": [2.5, 4.3, 5.6], "r²SCAN+rVV10": [1.5, 3.5, 4.9], "optB88-vdW": [2.6, 4.4, 5.7], "RPBE": [2.0, 3.9, 5.3], "range": [1.1, 0.9, 0.8], "range_without_RPBE": [1.1, 0.9, 0.8]}}}, "in_rev-vdW-DF2": {"apart": {"CHCHCHCHCHO*": "C to 3 Ru; C to 1 Ru (×3); C to 2 Ru; H to 1 Ru; O to 1 Ru", "O*": "O to 3 Ru", "CHCHCCHCHO*": "C to 3 Ru (×3); C to 1 Ru (×2); H to 1 Ru; O to 1 Ru", "OH*": "O to 3 Ru"}, "along_the_path": {"before": {"eV_against_the_top_on_the_structures_mesh": -1.13, "parting_C5–H6_Å": 1.11, "forming_H6–O12_Å": 2.3, "bonded": "C to 3 Ru; C to 1 Ru (×3); C to 2 Ru; O to 1 Ru; O to 3 Ru"}, "top": {"eV_against_the_top_on_the_structures_mesh": 0.0, "parting_C5–H6_Å": 1.54, "forming_H6–O12_Å": 1.31, "bonded": "C to 3 Ru; C to 1 Ru (×2); C to 2 Ru; H to 1 Ru; O to 1 Ru; O to 3 Ru"}, "after": {"eV_against_the_top_on_the_structures_mesh": -0.98, "parting_C5–H6_Å": 2.97, "forming_H6–O12_Å": 0.98, "bonded": "C to 3 Ru (×2); C to 1 Ru (×2); O to 1 Ru; O to 3 Ru"}}, "at_the_top": {"bonds_to_the_slab_Å": {"C1–Ru(s)": [2.04, 2.27, 2.42], "C3–Ru(s)": [2.24], "C5–Ru(s)": [2.18, 2.42], "H6–Ru(s)": [1.88], "C7–Ru(s)": [2.23], "O11–Ru(s)": [2.04], "O12–Ru(s)": [2.1, 2.1, 2.13]}, "own_bonds_Å": {"C1–C3": 1.43, "C3–C5": 1.44, "C5–C7": 1.45, "C7–C9": 1.43, "C9–O11": 1.31}, "bader_charge_e": -1.66, "bader_charges_e": {"C1": -0.36, "C3": -0.09, "C5": -0.3, "C7": -0.12, "C9": 0.63, "O11": -1.05, "O12": -0.92}, "work_function_eV": {"clean": 5.3, "with_it": 4.7}, "d_band_centre_of_the_bonded_atoms_when_clean_eV": -1.46, "largest_move_of_a_slab_atom_Å": 0.07, "wavenumbers_cm-1": "1646i 128 138 206 222 250 294 302 325 381 408 419 433 468 522 552 704 718 766 838 873 959 964 1035 1125 1164 1191 1237 1344 1379 1387 1404 2773 2886 2992 3025", "structure_Å": "C1 0.00 0.00 1.63; H2 -0.78 0.59 2.17; C3 0.23 -1.28 2.22; H4 -0.43 -1.63 3.02; C5 1.31 -2.14 1.81; H6 2.69 -1.45 1.84; C7 1.30 -3.53 2.22; H8 0.43 -3.92 2.77; C9 2.46 -4.37 2.18; H10 2.34 -5.42 2.52; O11 3.68 -3.91 2.05; O12 3.77 -0.85 1.41; Ru(s) -1.64 0.75 0.02; Ru(s) -0.28 -1.61 0.06; Ru(s) 1.03 0.76 0.03; Ru(s) 2.40 -1.63 -0.01; Ru(s) 1.08 -3.99 0.05; Ru(s) 3.81 -4.00 0.01; Ru(s) 3.78 0.75 0.05; Ru(s) 5.17 -1.63 0.05"}}, "run_times": ["a search for a fragment's poses with the learned potential PET-MAD (75 atoms): 228 s on 16 vCPUs (AMD EPYC).", "a search for a step's saddles with the learned potential PET-MAD (76 atoms): 1,093 s on 16 vCPUs (AMD EPYC).", "rev-vdW-DF2 search for a saddle and its ends in our DFT code, with the learned potential PET-MAD choosing the steps, 2 runs (76 atoms): 283 to 409 s each on 16 vCPUs (AMD EPYC).", "rev-vdW-DF2 relaxation of a slab in our DFT code (64 atoms): 29 s on 16 vCPUs (AMD EPYC).", "rev-vdW-DF2 single point on a slab in our DFT code, with a search for lower electronic states, 3 runs (64 to 76 atoms): 16 to 526 s each on 16 vCPUs (AMD EPYC).", "r²SCAN+rVV10 single point on a slab in our DFT code, with a search for lower electronic states, 2 runs (64 to 76 atoms): 130 to 165 s each on 16 vCPUs (AMD EPYC).", "optB88-vdW single point on a slab in our DFT code, with a search for lower electronic states, 2 runs (64 to 76 atoms): 32 to 56 s each on 16 vCPUs (AMD EPYC).", "RPBE single point on a slab in our DFT code, with a search for lower electronic states, 2 runs (64 to 76 atoms): 24 to 34 s each on 16 vCPUs (AMD EPYC).", "searches for saddles and their ends with a learned potential, and not DFT (76 atoms): 13 s on one shared H100.", "rev-vdW-DF2 force constants of an adsorbate by finite differences in our DFT code, 2 runs (76 atoms): 387 to 451 s each on 16 vCPUs (AMD EPYC)."]}